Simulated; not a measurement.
{"formula": "GaAl", "space_group": "C2/m", "property": "plasma frequency and Fermi velocity", "method": {"name": "r²SCAN", "program": "The DFT code and BoltzTraP2 26.3.1", "known_error": "In our tests on 28 metals, its plasma frequencies missed the measured ones by 13% in the median and were mostly too high, most of all in the magnets Fe and FeSn, at 1.7 and 2.6 times the measured."}, "notes": ["BoltzTraP2 interpolated the bands from 8706 irreducible k-points. The sums over the Fermi surface are at 300 K, without spin–orbit coupling. The plasma frequency is Drude's, unscreened. All electrons are taken to have one mean free path λ, which isn't calculated. Correlations that make electrons heavier are left out."], "structure": {"cell": {"a": 4.954, "b": 2.903, "c": 4.882, "beta": 109.35}, "sites": [["Ga", "2a", 0, 0, 0], ["Al", "2d", 0, 0.5, 0.5]], "relaxed_in": "r²SCAN", "starting_structure": "a calculated one from the Alexandria database"}, "values": {"plasma_frequency_eV": 12.84, "rms_fermi_velocity_1e5_m_per_s": 16.9, "resistivity_times_mean_free_path_1e-16_ohm_m2": 5.21, "lowest_plasma_frequency_eV": 12.49, "highest_plasma_frequency_eV": 13.39, "resistivity_times_mean_free_path_along_best_axis_1e-16_ohm_m2": 4.85, "resistivity_times_mean_free_path_along_worst_axis_1e-16_ohm_m2": 5.47}, "ground_state": {"method": "r²SCAN", "program": "dft", "energy_above_hull_meV_per_atom": 92, "magnetic_order": "none"}, "notes_on_the_results": {"notes": ["The plasma frequency is 13.39 eV at 12° from the normal to the ab plane, 12.61 along b and 12.49 at 12° from a, with a root mean square of 12.84. On their own k-mesh, these sums have 0.37 states per eV and atom at the Fermi level.", "The resistivity times λ is 4.85 × 10⁻¹⁶ Ω m² at 14° from the normal to the ab plane, 5.36 along b and 5.47 at 14° from a, with a harmonic mean of 5.21.", "The remaining notes are on the crystal's structure and ground state.", "The crystal's structure is within 0.1 Å of space group R-3m.", "The crystal's relaxation began in space group P-1 with 2 atoms in the primitive cell, and ended within 0.03 Å of the higher symmetry of space group C2/m."]}, "run_times": {"this_property": ["r²SCAN single point with band energies, 3 runs (2 atoms, 1,372 k-points): from 12 s (bands at 320 k-points) to 16 s (bands at 1,028 k-points) on 4 vCPUs (AMD EPYC), summing to 40 s.", "r²SCAN single point with band energies, 3 runs (2 atoms, 1,372 k-points): from 8 s (bands at 3,170 k-points) to 11 s (bands at 4,353 k-points) on 16 vCPUs (AMD EPYC), summing to 28 s.", "BoltzTraP2, band interpolation and Boltzmann transport (2 atoms, 3 bands, 1,028 irreducible k-points): 8 s on 4 vCPUs (AMD EPYC).", "BoltzTraP2, band interpolation and Boltzmann transport, 2 runs (2 atoms, 3 bands): 31 s (3,170 irreducible k-points) and 5.2 min (8,706 irreducible k-points) on 32 vCPUs (AMD EPYC).", "Together these used 3.2 vCPU-hours."]}}